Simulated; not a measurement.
{"formula": "C10H10Br6CuN2", "space_group": "P-1", "property": "effective masses", "method": {"name": "r²SCAN+rVV10 without spin–orbit coupling or phonons, as the bare bands' conductivity masses, averaged over each edge's carriers at 300 K", "program": "The DFT code and BoltzTraP2 26.3.1"}, "notes": ["A carrier's mass is the harmonic mean over directions.", "The distance to the next band is the least at one k-point, among the states within 0.1 eV of the edge.", "A density-of-states mass is that of one band with both spins which would hold as many carriers.", "The moments are held in their order, which a real crystal may have lost at 300 K. Another order, even of nearly the same energy, can halve or double a heavy mass.", "Values are capped at 50 mₑ. A heavier mass is only rough, and the interpolation's noise can make it far too light.", "Coordinates of k are in the reciprocal axes of the conventional cell.", "The remaining notes are on the crystal's structure and ground state.", "r²SCAN binds monovalent Cu in halides too weakly against divalent Cu and the metal, by 0.3 to 0.5 eV for each Cu atom in our tests against measurement. So it makes the real CuCl, CuBr and CuI unstable, and halides with less Cu too stable.", "Without a U, the gap in r²SCAN+rVV10 of a compound with moments on an open d shell can be several times too narrow.", "r²SCAN+rVV10 can choose the wrong magnetic order, or give one to a crystal that really has none."], "caution": "Some of these results are doubtful; see the notes after them.", "values": {"electron_mass_mₑ": "over 50", "electron_masses_by_direction_mₑ": {"at 27° from [101]": 49, "at 25° from the normal to the ac plane": "over 50", "at 14° from [11−1]": "over 50"}, "electron_density_of_states_mass_mₑ": 8.9, "effective_density_of_conduction_states_at_300_K_per_cm3": 6.7e+20, "conduction_bottom_at": "zone-boundary point k = (0.5, 0, 0)", "distance_to_the_next_conduction_band_of_its_spin_eV": 0.0, "distance_to_the_conduction_bottom_of_the_other_spin_eV": 1.42, "hole_mass_mₑ": 11, "hole_masses_by_direction_mₑ": {"at 30° from the normal to the bc plane": 7.6, "at 19° from [1−1−1]": 11, "at 21° from [11−1]": 24}, "hole_density_of_states_mass_mₑ": 4.5, "effective_density_of_valence_states_at_300_K_per_cm3": 2.4e+20, "valence_top_at": "zone-boundary point k = (0, 0, 0.5)", "distance_to_the_next_valence_band_of_its_spin_eV": 0.0, "distance_to_the_valence_top_of_the_other_spin_eV": 0.06}, "structure": {"cell": {"a": 6.5, "b": 8.492, "c": 15.915, "alpha": 89.82, "beta": 89.52, "gamma": 78.11}, "sites": [["N", "2i", 0.0946, 0.3559, 0.1323], ["N", "2i", 0.3994, 0.641, 0.5994], ["H", "2i", 0.0179, 0.5395, 0.8649], ["H", "2i", 0.0896, 0.7662, 0.7966], ["H", "2i", 0.181, 0.9754, 0.1967], ["H", "2i", 0.1932, 0.5974, 0.5086], ["H", "2i", 0.2802, 0.4742, 0.0596], ["H", "2i", 0.3314, 0.5776, 0.6433], ["H", "2i", 0.3398, 0.1312, 0.5622], ["H", "2i", 0.359, 0.7437, 0.3976], ["H", "2i", 0.3941, 0.3131, 0.3108], ["H", "2i", 0.483, 0.0265, 0.8823], ["Cu", "2i", 0.1975, 0.2826, 0.7585], ["C", "2i", 0.0591, 0.2229, 0.1707], ["C", "2i", 0.21, 0.083, 0.1663], ["C", "2i", 0.2698, 0.3606, 0.0883], ["C", "2i", 0.3242, 0.6544, 0.5208], ["C", "2i", 0.3461, 0.209, 0.4333], ["C", "2i", 0.3958, 0.0819, 0.122], ["C", "2i", 0.4149, 0.1951, 0.5159], ["C", "2i", 0.4236, 0.2221, 0.0825], ["C", "2i", 0.4171, 0.7356, 0.4614], ["C", "2i", 0.4406, 0.294, 0.3756], ["Br", "2i", 0.0214, 0.4228, 0.6406], ["Br", "2i", 0.0904, 0.2477, 0.9], ["Br", "2i", 0.1286, 0.1116, 0.3961], ["Br", "2i", 0.2526, 0.0133, 0.7104], ["Br", "2i", 0.3344, 0.7741, 0.9825], ["Br", "2i", 0.4226, 0.4645, 0.788]], "relaxed_in": "r²SCAN+rVV10", "starting_structure": "a measured one from the Crystallography Open Database"}, "ground_state": {"method": "r²SCAN+rVV10", "program": "dft", "energy_above_hull_meV_per_atom": 204, "magnetic_order": "ferromagnetic", "kind_of_order_is_decided_in_this_method": false}, "notes_on_the_results": {"notes": ["Electrons, whose edge lies at the zone-boundary point k = (0.5, 0, 0): 49.4 mₑ at 27° from [101], 67 at 25° from the normal to the ac plane and 100 at 14° from [11−1], with a harmonic mean of 67. Their density-of-states mass, that of one band with both spins which would hold as many carriers as all their valleys do, is 8.92 mₑ. At the edge's own wavevector, the next band of its spin lies 0.04 eV higher. Among the states within 0.1 eV of the edge, that vertical distance falls to zero. The other spin's edge lies about 1.42 eV higher.", "The gap of these bands, 0.92 eV, is well under HSE06's, 2.18, but HSE06 can overstate the gaps of such compounds, so either may be the nearer.", "A check of the slopes at some points suggests that the interpolation makes the electrons about 9% too heavy.", "The remaining notes are on the crystal's structure and ground state.", "The magnetic order is undecided, since the lowest states are too close to rank with confidence.", "The gap depends on the order: in r²SCAN+rVV10 and on the same k-points, another state, with opposed spins and no net moment, has a gap that is 0.05 eV wider."], "on_the_method": {"known_error": "We have no test on magnets or on crystals of molecules or on bands as narrow as its electrons' and holes', whose masses depend strongly on the functional, and whose real carriers often hop as small polarons."}}, "run_times": {"this_property": ["r²SCAN+rVV10 single point with band energies, 5 runs (58 atoms, 48 k-points, spin-polarised): from 27 s (bands at 7 k-points) to 6.4 min (bands at 320 k-points) on 16 vCPUs, summing to 13 min.", "BoltzTraP2, band interpolation and Boltzmann transport (58 atoms, 15 bands, 127 irreducible k-points): 5 s on 4 vCPUs (AMD EPYC).", "Together these used 3.5 vCPU-hours."]}}